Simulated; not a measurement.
{"step": "CN* → C* + N*", "face": "ZrSi₂(021)", "about": "Part of a network of reactions for the thermal atomic layer deposition of ZrSi2 on itself. The slab was cut from the crystal at rev-vdW-DF2's lattice (a = 3.698, b = 14.789, c = 3.674 Å), and is 8.9 Å thick, with its lowest 56% of atoms held and Si outermost. In rev-vdW-DF2 it had the lowest surface energy, by only 2.8%, of 36 endings of 9 low-index faces that aren't polar, each in its smallest cell, at chemical potentials midway between those of the film's equilibria with its two neighbouring solids. In rev-vdW-DF2's tests of this slab with Cl, CO and an adatom, a finer k-mesh than the energies' moved an energy of adsorption by up to 0.02 eV (1.3%), a wider cell (where the site was the same) by 0.03 eV (2.3%), and more held layers by 0.10 eV (7.1%), where the percentages are of those energies' mean size. By rev-vdW-DF2's static energies this ending would take up more Si even at the film's Si-poor limit, so a lone fragment here binds to a face that would probably be partly covered.", "method": "Plane-wave PAW DFT in our DFT code. rev-vdW-DF2 made the structures and vibrations, from starts that learned potentials proposed, and r²SCAN+rVV10, optB88-vdW and RPBE are single points on those structures. optB88-vdW is close kin to rev-vdW-DF2, so their agreement shows little, and RPBE has no dispersion, so it binds large fragments too weakly. A star marks what is adsorbed. Each fragment is alone in its cell on a clean face, where a film that grows is crowded and rough. Energies are electronic, with no zero-point energy unless they say so. The slab is Zr18Si36, with its lowest 30 atoms held, in a cell of 0.92 nm² by 22.5 Å, with a dipole correction. Its k-mesh is 2×2 shifted for structures and 3×3 for energies, which are extrapolated from a Gaussian smearing of 0.2 eV. Each energy had a search for lower electronic states. rev-vdW-DF2's also tested for a magnet, and the other methods have spin only where it found one. Wavenumbers are with the slab held still, so by the reduced mass the stretch of a bond to one of its atoms is too low, by up to about half where that atom is much the lighter. Reactants and products are each at their lowest found, and apart, from runs that aren't among those timed here. Atoms count as bonded within 1.22 times the sum of their covalent radii plus 0.1 Å, and hollows of different stacking aren't told apart.", "search": "The learned potential PET-MAD began 18 scans and 40 guesses with the bonds half made, and refined the lowest, which it also tried at 24 other places. Another learned potential climbed from 32 copies of the lowest tops. DFT tried 3 of the lowest paths, and a lower one may exist. Moves between sites and conformers are taken to be faster than the step. One calculator jumped between all these structures, which is the likely cause of any warning on its trajectory's energy.", "known_errors": ["Against 15 barriers of small molecules on Ru, Rh, Ir and NiAl, derived from measurements (three are those of functionals that match molecular beams, one of them RPBE), the mean absolute error was 0.41 eV (46% of the mean size) in rev-vdW-DF2, 0.50 (55%) in r²SCAN+rVV10, 0.35 (39%) in optB88-vdW and 0.16 (18%) in RPBE. On average rev-vdW-DF2 put the 7 from the gas 0.56 eV (77%) too low, the 5 splittings on the surface 0.29 eV (31%) too low and the 3 recombinations 0.28 eV (22%) too high. In rev-vdW-DF2, 29 differences between them of over 0.2 eV (0.87 on average) were 58% off, and 86% had the right sign. So rev-vdW-DF2 missed our pass mark (0.2 eV and 25%, with differences under 50% off and 85% right in sign). RPBE met it. Trends between faces are barely tested. No measured case had a halogen, a precursor or a large ligand, or was on Mo or a silicide.", "A random 162 steps were searched again on PET-MAD alone, about three times as hard and from another seed. In rev-vdW-DF2 its top was over 0.1 eV lower (about 14% of a typical barrier) in 24, and that much higher in 11. Only 10 of the lower ones were converged saddles that lead to the products, and those were at most 0.5 eV lower.", "As a test of the program alone, VASP made r²SCAN+rVV10 single points on the same structures for 1099 steps of smaller fragments without spin. Its barriers differed from our DFT code's by a mean 0.004 eV (0.6% of their mean size), and by at most 0.03."], "outcome": "The top is a saddle that was converged on DFT's forces, with a negative curvature along its mode. DFT relaxations from its two sides gave the structures before and after it. Those could stop at 0.05 eV/Å, so either may be a shelf and no true minimum.", "top_above_the_reactants_eV": {"rev-vdW-DF2": 1.55, "r²SCAN+rVV10": 1.75, "optB88-vdW": 1.55, "RPBE": 1.77, "range": "0.22 eV, 13% of their mean size (0.20 eV without RPBE)"}, "reaction_energy_eV": {"rev-vdW-DF2": -0.91, "r²SCAN+rVV10": -0.94, "optB88-vdW": -0.93, "RPBE": -0.61, "range": "0.33 eV, 39% of their mean size (0.03 eV without RPBE)", "signs": "agree"}, "rates": {"about": "By transition-state theory, at kT/h over the highest in free energy of the top and the two sides, with no tunnelling, diffusion or count of equivalent paths. Where two fragments meet, a constant is per site, and is to be multiplied by both coverages. The adsorbate's atoms vibrate harmonically on a rigid slab, with imaginary modes and those under 50 cm⁻¹ raised to that, which understates the entropy of what is loosely bound.", "°C": [200, 300, 400], "forward": {"rev-vdW-DF2_zero_point_change_to_the_top_eV": -0.06, "rev-vdW-DF2_prefactor_over_the_top_at_300_°C_per_s": "2.0e+12", "log10_rate_constant_per_s": {"rev-vdW-DF2": [-3.6, -0.8, 1.2], "r²SCAN+rVV10": [-5.7, -2.6, -0.3], "optB88-vdW": [-3.5, -0.8, 1.2], "RPBE": [-5.9, -2.7, -0.4], "range": [2.4, 1.9, 1.6], "range_without_RPBE": [2.2, 1.8, 1.5]}}, "backward": {"rev-vdW-DF2_zero_point_change_to_the_top_eV": -0.04, "rev-vdW-DF2_prefactor_over_the_top_at_300_°C_per_s": "7.9e+12", "log10_rate_constant_per_s": {"rev-vdW-DF2": [-12.9, -8.4, -5.2], "r²SCAN+rVV10": [-15.4, -10.4, -6.9], "optB88-vdW": [-13.2, -8.6, -5.4], "RPBE": [-12.1, -7.7, -4.6], "range": [3.3, 2.7, 2.3], "range_without_RPBE": [2.5, 2.0, 1.7]}}}, "in_rev-vdW-DF2": {"apart": {"CN*": "C to 1 Si and 1 Zr; N to 1 Zr", "C*": "C to 2 Si and 2 Zr", "N*": "N to 2 Si and 2 Zr"}, "along_the_path": {"before": {"eV_against_the_top_on_the_structures_mesh": -0.72, "parting_C1–N2_Å": 1.38, "bonded": "C to 2 Si and 2 Zr; N to 1 Si and 1 Zr"}, "top": {"eV_against_the_top_on_the_structures_mesh": 0.0, "parting_C1–N2_Å": 1.95, "bonded": "C to 2 Si and 2 Zr; N to 1 Si and 2 Zr"}, "after": {"eV_against_the_top_on_the_structures_mesh": -1.36, "parting_C1–N2_Å": 2.76, "bonded": "C to 2 Si and 2 Zr; N to 1 Si and 2 Zr"}}, "at_the_top": {"bonds_to_the_slab_Å": {"C1–Si(s)": [1.85, 1.87], "C1–Zr(s)": [2.33, 2.33], "N2–Si(s)": [1.77], "N2–Zr(s)": [2.15, 2.58]}, "bader_charge_e": -3.17, "bader_charges_e": {"C1": -1.76, "N2": -1.41}, "work_function_eV": {"clean": 4.95, "with_it": 4.97}, "d_band_centre_of_the_bonded_atoms_when_clean_eV": 1.3, "largest_move_of_a_slab_atom_Å": 0.5, "wavenumbers_cm-1": "366i 322 346 401 573 749", "structure_Å": "C1 0.00 0.00 0.28; N2 1.91 0.36 0.50; Zr(s) -1.48 0.80 -1.34; Zr(s) 1.58 -1.09 -1.06; Si(s) -0.90 -1.62 0.19; Si(s) 0.77 1.70 0.26; Zr(s) 3.47 1.77 -0.99"}}, "run_times": ["a search for a fragment's poses with the learned potential PET-MAD (56 atoms): 157 s on 16 vCPUs (Intel Xeon).", "a search for a step's saddles with the learned potential PET-MAD (56 atoms): 218 s on 16 vCPUs (AMD EPYC).", "rev-vdW-DF2 search for a saddle and its ends in our DFT code, with the learned potential PET-MAD choosing the steps, 2 runs (56 atoms): 403 to 662 s each on 16 vCPUs (AMD EPYC, Intel Xeon).", "rev-vdW-DF2 relaxation of a slab in our DFT code (54 atoms): 18 s on 16 vCPUs (AMD EPYC).", "rev-vdW-DF2 single point on a slab in our DFT code, with a search for lower electronic states, 3 runs (54 to 56 atoms): 11 to 236 s each on 16 vCPUs (AMD EPYC, Intel Xeon).", "r²SCAN+rVV10 single point on a slab in our DFT code, with a search for lower electronic states, 2 runs (54 to 56 atoms): 40 to 67 s each on 16 vCPUs (AMD EPYC).", "optB88-vdW single point on a slab in our DFT code, with a search for lower electronic states, 2 runs (54 to 56 atoms): 32 to 50 s each on 16 vCPUs (AMD EPYC, Intel Xeon).", "RPBE single point on a slab in our DFT code, with a search for lower electronic states, 2 runs (54 to 56 atoms): 12 to 77 s each on 16 vCPUs (AMD EPYC, Intel Xeon).", "searches for saddles and their ends with a learned potential, and not DFT (56 atoms): 17 s on one shared H100.", "rev-vdW-DF2 force constants of an adsorbate by finite differences in our DFT code (56 atoms): 107 s on 16 vCPUs (AMD EPYC)."]}